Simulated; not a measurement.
{"formula": "Sc2ZrP2", "space_group": "P4/mbm", "property": "orbital make-up of the electronic states", "method": {"name": "r²SCAN, with Löwdin's projections of the states", "program": "our DFT code", "known_error": "In our tests on 61 crystals, our DFT code and VASP agreed within 0.05 eV on a centre and 1 point on a share nine times in ten, but another choice of orbitals often changes a share by 10 to 60% of itself, and typically moves a centre by 0.1 eV, or by 0.3 for an early metal's d and 0.7 for a metal's p."}, "notes": ["Our DFT code projects the states on free atoms' orbitals, made orthogonal by Löwdin's method, and our own script averages over energy, so counts and shares are approximate.", "A shell's centre is the mean energy of the middle 80% of its filled states, over all its element's atoms, and its marks are the means around their 10% and 90% points. Its count includes its share of the bonds, so a formally empty shell has one too.", "Energies are from the Fermi level, and states are counted down to −17 eV. A shell may have gaps between its marks, so its centre is a mean and needn't be a level. Weight in a distant band can pull a mark far out, and the centre too.", "Densities of states are of both spins, and are converged to about 5%, except beside narrow peaks and in dips. Those at the Fermi level are averaged over about 0.1 eV, so beside a steep edge they take in its tail.", "The rest of the states lies in shells that aren't named, such as most elements' outer s, or in no orbital, as between the atoms. Most metals' empty p shells aren't projected on, so their neighbours' counts and shares take in part of that weight.", "The d shell of Sc is wide enough to take in part of the neighbours' states, so its weight in the filled states and at the Fermi level can be too high."], "caution": "The crystal's structure or ground state is in some doubt; see the notes after the results.", "structure": {"cell": {"a": 7.064, "c": 3.642}, "sites": [["Sc", "4g", 0.1553, 0.6553, 0], ["Zr", "2b", 0, 0, 0.5], ["P", "4h", 0.3505, 0.8505, 0.5]], "relaxed_in": "r²SCAN", "starting_structure": "a calculated one from the Alexandria database"}, "values": {"filled_shells": {"Sc 3d": {"electrons_per_atom": 1.9, "centre_eV": -2.3, "lower_mark_eV": null, "upper_mark_eV": -0.2}, "Zr 4d": {"electrons_per_atom": 3.2, "centre_eV": -2.06, "lower_mark_eV": -6.4, "upper_mark_eV": -0.3}, "P 3p": {"electrons_per_atom": 3.9, "centre_eV": -3.71, "lower_mark_eV": -5.3, "upper_mark_eV": -1.9}}, "states_at_the_fermi_level_per_eV_per_atom": 0.6, "mean_states_per_eV_per_atom_in_ranges_from_the_fermi_level": {"−1.5 to 0 eV": 0.53, "−0.3 to 0 eV": 0.66, "0 to 0.3 eV": 0.52, "0 to 1.5 eV": 0.61}, "shares_at_the_fermi_level_percent": {"Sc 3d": 51, "Zr 4d": 33, "P 3p": 4, "the rest": 12}, "states_at_the_fermi_level_per_eV_per_atom_of_its_element": {"Sc 3d": 0.76, "Zr 4d": 1.0, "P 3p": 0.067}}, "ground_state": {"method": "r²SCAN", "program": "our DFT code", "energy_above_hull_meV_per_atom": 81, "magnetic_order": "antiferromagnetic", "kind_of_order_is_decided_in_this_method": false}, "notes_on_the_results": {"notes": ["Part of Sc 3d lies far down, among the s bands, which pull its lower mark down to −7.1 eV, so that isn't given as a value.", "Within 1.5 eV of the Fermi level the density of states, per eV and atom and averaged over about 0.1 eV, is highest (0.83) at +0.90 eV. Within 1.5 eV of the Fermi level it is lowest (0.22) at −0.70 eV.", "The remaining notes are on the crystal's structure and ground state.", "The magnetic order is undecided, since the lowest states are too close to rank with confidence. Only some starts reach its moments, and DFT often gives such a metal moments that the real one lacks, so this one's may not be real."]}, "run_times": {"this_property": ["Our DFT code, r²SCAN single point with density of states (10 atoms, 250 k-points, 1,800-point k-mesh for the density of states, spin-polarised): 53 s on 16 vCPUs (AMD EPYC)."]}}